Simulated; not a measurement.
{"formula": "HfZrSbAs", "space_group": "P-6m2", "property": "relaxed structure and formation energy", "method": {"name": "r²SCAN", "program": "dft", "known_error": "On compounds other than oxides and halides in our tests, it missed measured formation enthalpies by 0.06 eV per atom and volumes by 1.6% on average. Its competing phases and elements may have used any of our builds. Put on one zero, their energies agreed within 0.13 meV per atom in nine of ten, but about one magnetic run in fifty ended in another state."}, "notes": ["A learned potential took the relaxation's first steps, and DFT finished it. No distortion of lower symmetry was looked for, except any that an order of spins or orbitals brings, so the crystal may be unstable against one.", "The values with spin–orbit coupling rest on a further run, with no atom moved. All the others leave it out.", "The hull is built from a list of measured and predicted phases of these elements, in the same method. Most of those were relaxed by a learned potential and then loosely by DFT, which in a few left the potential's cell as it was.", "In our tests the cohesive energies of 22 transition metals missed by 0.4 eV per atom on average, and a compound carries its elements' errors in proportion.", "The states at the Fermi level are averaged over about 0.1 eV.", "A label such as Sb1 counts that element's sites, in the structure's order.", "Our list of phases has no other structure of this formula, so none was compared."], "structure": {"cell": {"a": 3.919, "c": 13.25}, "sites": [["Hf", "2g", 0, 0, 0.3591], ["Zr", "2h", "1/3", "2/3", 0.144], ["Sb", "1a", 0, 0, 0], ["Sb", "1d", "1/3", "2/3", 0.5], ["As", "2i", "2/3", "1/3", 0.2538]], "relaxed_in": "r²SCAN", "before_relaxation": {"source": "a calculated one from the Open Quantum Materials Database", "space_group": "P-6m2", "cell": {"a": 3.927, "c": 13.302}, "sites": [["Hf", "2g", 0, 0, 0.3587], ["Zr", "2h", "1/3", "2/3", 0.1441], ["Sb", "1a", 0, 0, 0], ["Sb", "1d", "1/3", "2/3", 0.5], ["As", "2i", "2/3", "1/3", 0.2537]]}}, "values": {"formation_energy_eV_per_atom": -1.032, "energy_above_hull_meV_per_atom": 0, "cohesive_energy_eV_per_atom": 5.4, "band_gap_eV": 0.0, "states_at_fermi_level_per_eV_per_atom": 0.26, "unenhanced_sommerfeld_coefficient_mJ_per_K2_per_mol_of_atoms": 0.62, "density_g_per_cm3": 8.79, "volume_Å3_per_atom": 22.03, "magnetic_order": "none", "formation_energy_with_spin_orbit_eV_per_atom": -1.033, "band_gap_with_spin_orbit_eV": 0.0, "states_at_fermi_level_with_spin_orbit_per_eV_per_atom": 0.26, "dimensions_of_bonding": 3, "is_polar": false, "nearest_neighbours_Å": {"Hf–As": 2.66, "Zr–As": 2.69, "Hf–Sb": 2.93, "Zr–Sb": 2.96}, "neighbours": {"Hf": "3 As at 2.66 Å, 3 Sb at 2.93 Å and 3 Zr at 3.64 Å", "Zr": "3 As at 2.69 Å, 3 Sb at 2.96 Å and 3 Hf at 3.64 Å", "Sb1": "6 Zr at 2.96 Å [trigonal prism]", "Sb2": "6 Hf at 2.93 Å [trigonal prism]", "As": "3 Hf at 2.66 Å and 3 Zr at 2.69 Å [AsHf₃Zr₃ octahedron, angles 86 to 95°]"}, "shortest_distances_of_other_pairs_Å": {"Hf–Hf": 3.73, "Zr–Zr": 3.82, "Sb–Sb": 3.92}, "lowest_mixture_of_other_formulas": [{"formula": "Hf2SbAs", "space_group": "P6_3/mmc", "share_of_atoms": 0.5, "formation_energy_eV_per_atom": -0.921, "structure_is_by_analogy": true}, {"formula": "Zr2SbAs", "space_group": "P6_3/mmc", "share_of_atoms": 0.5, "formation_energy_eV_per_atom": -1.138, "structure_is_by_analogy": true}], "energy_above_that_mixture_meV_per_atom": -3}, "notes_on_the_results": {"notes": ["Through its 3 As, Hf shares edges with 3 Zr, and corners with 6 Hf (Hf–As–Hf 95°) and 3 Zr. Through its 3 As, Zr shares edges with 3 Hf, and corners with 3 Hf and 6 Zr (Zr–As–Zr 94°). That count leaves out Sb.", "The formation energy is relative to hcp Hf, ω-Zr (lower in r²SCAN than its usual form), rhombohedral Sb and black As (not its usual form).", "No lower state came from starting with parallel spins.", "Its electrons could fill whole bands, but these overlap the next by at least 0.71 eV."]}, "run_times": {"relaxation_and_ground_state": ["The learned potential PET-MAD, first guess at the structure, which DFT may not use (8 atoms): 9 s on 4 vCPUs (Intel Xeon).", "r²SCAN single point, 5 runs (8 atoms): from 8 s (72 k-points, spin-polarised) to 30 s (676 k-points) on 4 vCPUs, summing to 86 s.", "r²SCAN relaxation (8 atoms, 300 k-points, 5 steps): 29 s on 4 vCPUs (Intel Xeon).", "r²SCAN single point with band energies, 3 runs (8 atoms, 300 k-points): from 14 s (bands at 43 k-points) to 42 s (bands at 123 k-points) on 4 vCPUs, summing to 85 s.", "r²SCAN single point with band energies (8 atoms, 300 k-points, bands at 360 k-points): 30 s on 16 vCPUs (Intel Xeon).", "r²SCAN single point with density of states (8 atoms, 192 k-points, 1,536-point k-mesh for the density of states): 33 s on 4 vCPUs (Intel Xeon).", "r²SCAN+SOC single point with density of states (8 atoms, 192 k-points, 1,536-point k-mesh for the density of states): 39 s on 16 vCPUs (Intel Xeon).", "Together these used 35 vCPU-minutes."]}}